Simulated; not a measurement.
{"formula": "AgGe2Te4", "space_group": "P-42m", "property": "orbital make-up of the electronic states", "method": {"name": "r²SCAN+rVV10, with Löwdin's projections of the states", "program": "our DFT code", "known_error": "In our tests on 61 crystals, our DFT code and VASP agreed within 0.05 eV on a centre and 1 point on a share nine times in ten, but another choice of orbitals often changes a share by 10 to 60% of itself, and typically moves a centre by 0.1 eV, or by 0.3 for an early metal's d and 0.7 for a metal's p."}, "notes": ["Our DFT code projects the states on free atoms' orbitals, made orthogonal by Löwdin's method, and our own script averages over energy, so counts and shares are approximate.", "A shell's centre is the mean energy of the middle 80% of its filled states, over all its element's atoms, and its marks are the means around their 10% and 90% points. Its count includes its share of the bonds, so a formally empty shell has one too.", "Energies are from the Fermi level, and states are counted down to −12 eV, or −17 for Ge 4s, Ge 4p, Te 5s and Te 5p. A shell may have gaps between its marks, so its centre is a mean and needn't be a level. Weight in a distant band can pull a mark far out, and the centre too.", "Densities of states are of both spins, and are converged to about 5%, except beside narrow peaks and in dips. Those at the Fermi level are averaged over about 0.1 eV, so beside a steep edge they take in its tail.", "The rest of the states lies in shells that aren't named, such as most elements' outer s, or in no orbital, as between the atoms. Most metals' empty p shells aren't projected on, so their neighbours' counts and shares take in part of that weight.", "These states are calculated without spin–orbit coupling, which would split Te 5p."], "values": {"filled_shells": {"Ag 4d": {"electrons_per_atom": 9.8, "centre_eV": -4.65, "lower_mark_eV": -5.3, "upper_mark_eV": -2.9}, "Ge 4s": {"electrons_per_atom": 1.6, "centre_eV": -9.29, "lower_mark_eV": -13.0, "upper_mark_eV": -3.8}, "Ge 4p": {"electrons_per_atom": 2.4, "centre_eV": null, "lower_mark_eV": null, "upper_mark_eV": -2.3}, "Te 5s": {"electrons_per_atom": 1.8, "centre_eV": -11.72, "lower_mark_eV": -13.1, "upper_mark_eV": -6.4}, "Te 5p": {"electrons_per_atom": 4.2, "centre_eV": -3.21, "lower_mark_eV": -6.3, "upper_mark_eV": -1.0}}, "states_at_the_fermi_level_per_eV_per_atom": 0.42, "mean_states_per_eV_per_atom_in_ranges_from_the_fermi_level": {"−1.5 to 0 eV": 0.42, "−0.3 to 0 eV": 0.36, "0 to 0.3 eV": 0.53, "0 to 1.5 eV": 0.32}, "shares_at_the_fermi_level_percent": {"Te 5p": 60, "Ge 4s": 19, "Ge 4p": 11, "Te 5s": 4, "Ag 4d": 2, "the rest": 4}, "states_at_the_fermi_level_per_eV_per_atom_of_its_element": {"Ag 4d": 0.07, "Ge 4s": 0.28, "Ge 4p": 0.16, "Te 5s": 0.026, "Te 5p": 0.44}}, "structure": {"cell": {"a": 6.028, "c": 6.074}, "sites": [["Ag", "1a", 0, 0, 0], ["Ge", "2f", 0.5, 0, 0.5], ["Te", "4n", 0.2732, 0.2732, 0.2323]], "relaxed_in": "r²SCAN+rVV10", "starting_structure": "a calculated one from the Alexandria database"}, "ground_state": {"method": "r²SCAN+rVV10", "program": "our DFT code", "energy_above_hull_meV_per_atom": 81, "magnetic_order": "none"}, "notes_on_the_results": {"notes": ["Part of Ge 4p lies far down, among the s bands, which pull its lower mark down to −11.8 eV, and can pull its centre too, which comes out at −4.83 eV, so neither is given as a value.", "Within 1.5 eV of the Fermi level the density of states, per eV and atom and averaged over about 0.1 eV, is highest (0.76) at −1.25 eV. Within 1.5 eV of the Fermi level it is lowest (0.032) at −0.60 eV."]}, "run_times": {"this_property": ["Our DFT code, r²SCAN+rVV10 single point with density of states (7 atoms, 6×6×6 k-mesh, 11×11×11 k-mesh for the density of states): 35 s on 16 vCPUs (Intel Xeon)."]}}